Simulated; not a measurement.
{"material": "amorphous Ta₆₀Zr₄₀ oxide", "family": "optical oxide films and glasses", "design": {"base": "Ta", "second": "Zr", "second_percent": 40, "third": null, "third_percent": 0, "fourth": null, "fourth_percent": 0}, "nominal_atomic_percent": {"O": 69.7, "Ta": 18.18, "Zr": 12.12}, "method": "One cell of this glass, which learned potentials quenched from the melt and DFT then relaxed. One cell's values scatter about the glass's. Springs kept the hot anions from pairing. So fast a quench leaves more disorder than a real glass has, and the composition may really crystallise or unmix. VASP then calculated the cells in r²SCAN+rVV10 at one k-point, without spin. A cell counts as relaxed if no force is over 0.15 eV/Å. A learned potential proposes how the ions follow a strain or a field, and directions in which it slides are pinned. That can leave one cell's modulus a fifth too high. The moduli are Voigt's averages, an upper bound. Neighbours are counted within 1.32 times the cation's usual distance to its three nearest anions, and their means are over the cations. The mean bond length averages each kind of bond's median. The formation energy is from the elements' crystals and molecules, whose runs had their own cutoff and k-meshes, with no correction. The electrons' responses are plain r²SCAN's. The spectrum is of independent electrons on a finer mesh, with the empty bands raised by HSE06's shift. Tauc's line is fitted where α is 30,000 to 200,000 per cm, and no gap is given where it ends well below the cells' lowest transitions. The index is at 633 nm, from ε∞ in a finite field, with that spectrum's dispersion.", "check_against_measurements": {"summary": "Against measurements on dense films and bulk glasses of oxides and oxynitrides, this method's mean error, and its root-mean-square error in a change, were: density 1% low and 5% (45 cases); Young's modulus 18% low and 21% (29 cases); index 1% high and 3% (34 cases); dielectric constant κ 3% low and 37% (76 cases); Tauc gap 13% low and 23% (31 cases, and 1 with no value). Over amorphous materials of all sorts, they were 1% high and 2% for 50 bond lengths, and 1% high and 13% for 53 coordination numbers. No formation energy or thermal conductivity was compared.", "properties": {"density": {"bar": "met", "least_change_taken_as_resolved": "12%"}, "Young's modulus": {"bar": "missed, with an error in a change of 21% (23% among films), against a bar of 11% and 64% for predicting no change", "least_change_taken_as_resolved": "26%"}, "refractive index": {"bar": "missed, with an error in a change of 4.1% among films, against a bar of 3.5% and 19% for predicting no change", "least_change_taken_as_resolved": "7%"}, "dielectric constant κ": {"bar": "missed, with an error in a change of 37% (45% among films), against a bar of 15% and 90% for predicting no change", "least_change_taken_as_resolved": "57%"}, "Tauc gap": {"bar": "missed, with an error in a change of 23%, against a bar of 9% and 39% for predicting no change", "least_change_taken_as_resolved": "26%"}, "mean bond length": {"bar": "missed, with an error in a change of 2.7% among films, against a bar of 2% and 22% for predicting no change", "least_change_taken_as_resolved": "4%"}, "mean coordination number": {"bar": "missed, with an error in a change of 13% (15% among films), against a bar of 10% and 69% for predicting no change", "least_change_taken_as_resolved": "17%"}}}, "known_limit": "In the comparison with measurements, five of nine films with much La or Zr had a calculated κ of 1.6 to 1.8 times the measured one, though two of LaLuO₃ had a third too little. So a rise in κ that comes from adding either may not be real.", "atoms_in_the_cell": {"O": 69, "Ta": 18, "Zr": 12}, "density_g_per_cm3": 6.931, "youngs_modulus_gpa": 114.543, "mean_coordination": 5.967, "mean_bond_length_angstrom": 2.038, "formation_energy_ev_per_atom": -3.265, "static_dielectric_constant": 18.652, "refractive_index": 2.136, "tauc_gap_ev": 4.797, "bulk_modulus_gpa": 99.498, "shear_modulus_gpa": 43.781, "electronic_dielectric_constant": 4.388, "hse06_gap_between_levels_at_gamma_ev": 4.548, "failures": [], "structure_from_the_learned_potential": {"cubic_cell_side_angstrom": 10.939, "positions_angstrom": {"O": [[1.124, 4.009, 3.136], [3.586, 2.518, 1.506], [8.982, 7.234, 10.057], [1.15, 7.67, 5.596], [5.558, 5.441, 5.851], [5.205, 2.597, 10.551], [10.842, 6.337, 8.036], [6.158, 2.93, 6.882], [2.036, 9.592, 3.621], [10.092, 6.486, 4.175], [7.382, 6.574, 7.975], [10.152, 3.855, 10.441], [4.469, 1.107, 7.12], [1.997, 4.293, 9.035], [1.348, 7.279, 2.637], [7.197, 2.613, 4.573], [3.687, 3.182, 4.901], [3.495, 6.541, 1.566], [7.831, 3.964, 8.828], [8.748, 4.231, 3.326], [7.978, 4.672, 6.081], [1.763, 4.958, 0.544], [1.729, 1.934, 6.438], [10.243, 5.423, 1.46], [2.576, 7.51, 9.918], [6.763, 1.309, 8.933], [7.349, 6.231, 1.02], [4.796, 7.771, 7.388], [5.623, 0.026, 5.132], [5.142, 4.328, 8.577], [5.461, 7.462, 2.644], [2.721, 5.974, 7.108], [9.464, 9.511, 8.346], [8.129, 0.505, 3.031], [10.13, 2.305, 1.862], [10.481, 9.335, 4.0], [5.3, 1.47, 2.972], [4.284, 8.386, 5.084], [6.596, 10.206, 1.45], [0.579, 1.179, 8.574], [10.568, 3.483, 7.661], [9.311, 1.315, 10.119], [4.045, 10.812, 0.375], [4.454, 9.943, 2.94], [5.051, 8.006, 10.796], [10.921, 10.67, 6.25], [1.379, 0.088, 1.476], [4.886, 4.731, 0.6], [10.029, 10.427, 0.862], [9.038, 8.068, 6.094], [7.541, 6.593, 4.03], [2.61, 10.105, 6.432], [4.07, 10.013, 8.643], [1.849, 10.34, 9.775], [8.989, 1.405, 7.559], [9.189, 8.217, 2.172], [7.32, 9.153, 4.117], [10.487, 2.198, 4.947], [2.542, 8.807, 1.156], [7.278, 2.277, 1.239], [0.15, 7.809, 0.493], [5.901, 4.289, 2.96], [1.327, 2.467, 0.196], [3.333, 2.057, 9.116], [6.779, 9.872, 7.412], [2.098, 1.324, 3.711], [1.117, 4.503, 5.704], [7.645, 10.12, 10.189], [3.118, 6.313, 4.357]], "Ta": [[10.731, 1.512, 6.741], [1.894, 2.851, 4.675], [9.339, 2.963, 9.065], [5.44, 6.581, 1.035], [6.699, 4.925, 7.499], [9.142, 6.851, 0.884], [7.993, 10.718, 8.506], [1.139, 5.024, 7.614], [0.242, 3.752, 1.246], [6.334, 10.462, 3.261], [1.158, 9.446, 5.279], [8.879, 7.989, 4.276], [5.563, 2.972, 1.569], [1.854, 6.911, 0.561], [7.278, 4.782, 4.284], [5.275, 2.334, 8.569], [3.606, 9.29, 10.364], [4.112, 6.661, 6.047]], "Zr": [[4.868, 9.693, 6.692], [8.959, 2.252, 3.583], [3.276, 0.502, 2.179], [3.509, 8.014, 3.1], [0.993, 5.977, 4.16], [2.527, 0.507, 8.067], [5.362, 2.01, 5.261], [0.436, 0.611, 10.674], [0.388, 9.251, 2.061], [3.191, 3.519, 10.605], [8.151, 0.373, 0.826], [9.191, 7.546, 8.061]]}}, "structure_relaxed_by_dft": {"cubic_cell_side_angstrom": 10.934, "positions_angstrom": {"O": [[1.115, 3.994, 3.132], [3.592, 2.51, 1.513], [8.967, 7.265, 10.055], [1.163, 7.664, 5.586], [5.563, 5.433, 5.844], [5.2, 2.596, 10.551], [10.83, 6.338, 8.042], [6.139, 2.948, 6.881], [2.04, 9.582, 3.601], [10.102, 6.489, 4.163], [7.377, 6.595, 7.972], [10.162, 3.834, 10.433], [4.457, 1.12, 7.111], [1.98, 4.285, 9.036], [1.353, 7.271, 2.627], [7.201, 2.616, 4.577], [3.677, 3.179, 4.898], [3.504, 6.548, 1.555], [7.822, 3.988, 8.84], [8.746, 4.231, 3.332], [7.986, 4.674, 6.097], [1.773, 4.943, 0.566], [1.721, 1.944, 6.443], [10.225, 5.409, 1.452], [2.555, 7.511, 9.905], [6.763, 1.324, 8.929], [7.35, 6.223, 1.015], [4.814, 7.753, 7.384], [5.628, 0.031, 5.137], [5.125, 4.339, 8.583], [5.474, 7.479, 2.642], [2.709, 5.968, 7.107], [9.479, 9.541, 8.354], [8.115, 0.501, 3.036], [10.13, 2.291, 1.851], [10.482, 9.338, 3.999], [5.304, 1.464, 2.978], [4.271, 8.378, 5.086], [6.603, 10.169, 1.462], [0.569, 1.18, 8.566], [10.559, 3.484, 7.656], [9.289, 1.297, 10.102], [4.042, 10.801, 0.375], [4.451, 9.942, 2.945], [5.047, 7.999, 10.772], [10.921, 10.661, 6.247], [1.385, 0.081, 1.461], [4.889, 4.726, 0.611], [10.021, 10.425, 0.862], [9.067, 8.072, 6.101], [7.545, 6.596, 4.043], [2.623, 10.114, 6.409], [4.071, 10.01, 8.627], [1.851, 10.331, 9.76], [8.975, 1.419, 7.547], [9.173, 8.225, 2.183], [7.318, 9.148, 4.152], [10.491, 2.203, 4.94], [2.538, 8.792, 1.142], [7.282, 2.272, 1.252], [0.14, 7.804, 0.499], [5.906, 4.296, 2.963], [1.334, 2.461, 0.198], [3.33, 2.048, 9.12], [6.792, 9.868, 7.401], [2.09, 1.301, 3.72], [1.116, 4.497, 5.695], [7.629, 10.104, 10.186], [3.126, 6.297, 4.346]], "Ta": [[10.72, 1.506, 6.737], [1.877, 2.84, 4.673], [9.324, 2.957, 9.056], [5.439, 6.583, 1.034], [6.7, 4.938, 7.508], [9.138, 6.861, 0.885], [7.992, 10.729, 8.509], [1.119, 5.017, 7.61], [0.243, 3.746, 1.244], [6.336, 10.452, 3.274], [1.169, 9.444, 5.268], [8.885, 7.991, 4.278], [5.564, 2.979, 1.567], [1.848, 6.904, 0.563], [7.272, 4.783, 4.302], [5.263, 2.343, 8.561], [3.597, 9.281, 10.345], [4.106, 6.645, 6.043]], "Zr": [[4.876, 9.676, 6.684], [8.954, 2.253, 3.571], [3.276, 0.503, 2.18], [3.522, 8.01, 3.097], [1.006, 5.966, 4.152], [2.53, 0.51, 8.053], [5.354, 2.015, 5.26], [0.433, 0.611, 10.664], [0.389, 9.249, 2.059], [3.188, 3.515, 10.601], [8.141, 0.353, 0.827], [9.188, 7.572, 8.067]]}}, "run_times": ["melt and quench on the learned potential PET-MAD-S 1.6 (with VASP's single points, to correct its pressure), 6 runs (99 atoms): 5,823 to 7,791 s each on 4 vCPUs (AMD EPYC, Intel Xeon).", "r²SCAN+rVV10 relaxation in VASP, 6 runs (99 atoms): 301 to 1,187 s each on 16 vCPUs (AMD EPYC, Intel Xeon).", "r²SCAN response to a field in VASP, 4 runs (99 atoms): 1,424 to 2,601 s each on 16 vCPUs (AMD EPYC, Intel Xeon).", "r²SCAN+rVV10 force constants in VASP, 4 runs (99 atoms): 466 to 764 s each on 16 vCPUs (AMD EPYC, Intel Xeon).", "r²SCAN+rVV10 elastic constants in VASP, 6 runs (99 atoms): 778 to 1,481 s each on 16 vCPUs (AMD EPYC).", "HSE06 levels in VASP, 4 runs (99 atoms): 163 to 409 s each on 16 vCPUs (AMD EPYC, Intel Xeon).", "r²SCAN optical spectrum in VASP, 4 runs (99 atoms): 481 to 1,045 s each on 16 vCPUs (AMD EPYC, Intel Xeon)."]}